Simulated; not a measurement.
{"formula": "LuIr", "space_group": "Pm-3m", "property": "relaxed structure and ground state", "method": {"name": "vdW-DF-cx", "program": "VASP 6.6.1", "in_general": "The crystal is relaxed with density functional theory in VASP, a plane-wave PAW code, using vdW-DF-cx, a nonlocal van der Waals functional, with spin. DFT starts from a learned potential's guess (PET-MAD or PET-OMat) where that lies near the starting structure, and from the starting structure too where the guess goes far. A few collinear magnetic orders are tried wherever a moment survives, and the relaxation keeps the starting symmetry unless such an order lowers it. All this is at 0 K, for perfectly ordered crystals, without zero-point energy, spin–orbit coupling or a Hubbard U. VASP gives the energies, forces and stresses, and our own optimiser moves the atoms and the cell, with the stress corrected for the finite cutoff."}, "values": {"volume_Å3_per_atom": 18.25, "density_g_per_cm3": 16.71, "formation_energy_eV_per_atom": -0.909, "band_gap_eV": 0.0, "magnetic_order": "none"}, "structure": {"cell": {"a": 3.317}, "sites": [["Lu", "1a", 0, 0, 0], ["Ir", "1b", 0.5, 0.5, 0.5]], "relaxed_in": "vdW-DF-cx", "starting_structure": "a measured one from the Crystallography Open Database", "before_relaxation": {"space_group": "Pm-3m", "cell": {"a": 3.332}, "sites": [["Lu", "1a", 0, 0, 0], ["Ir", "1b", 0.5, 0.5, 0.5]]}}, "measured": ["Measured at an unlisted temperature: a = 3.332 Å (Dwight et al., Acta Crystallographica 18, 835, 1965; COD 2310895). The relaxed volume is 1.3% smaller."], "notes_on_the_results": {"notes": ["Relaxed LuIr: space group Pm-3m, 2 atoms in the primitive cell, 18.25 Å³ per atom, 16.71 g/cm³", "Neighbours: Lu has 8 Ir at 2.87 Å and 6 Lu at 3.32 Å. Ir has 8 Lu at 2.87 Å and 6 Ir at 3.32 Å.", "Formation energy: −0.909 eV per atom, from hcp Lu (space group P6_3/mmc) and fcc Ir (space group Fm-3m).", "Magnetism: no moments. No lower state came from starting with parallel spins.", "Band gap (vdW-DF-cx): none, so it is a metal. The density of states at the Fermi level, averaged over about 0.1 eV, is 0.34 per eV per atom."]}, "run_times": {"this_calculation": ["VASP, vdW-DF-cx single point, 3 runs (2 atoms, light settings): from 15 s (128 k-points, spin-polarised) to 18 s (1,024 k-points) on 16 vCPUs, summing to 50 s.", "The learned potential PET-OMat, finite-difference Hessian to precondition DFT's relaxation, 2 runs (2 atoms): 8 to 9 s each on 4 vCPUs (AMD EPYC).", "VASP, vdW-DF-cx relaxation, 2 runs (2 atoms): 23 s (1,372 k-points, 2 steps) and 54 s (3,456 k-points, 3 steps) on 16 vCPUs (Intel Xeon).", "VASP, vdW-DF-cx single point with band energies (2 atoms, 1,372 k-points, bands at 118 k-points): 22 s on 16 vCPUs (Intel Xeon).", "Together these used 41 vCPU-minutes."]}}